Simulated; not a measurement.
{"formula": "C26H20B2F8N8Pd", "space_group": "P-1", "property": "spin–orbit splittings at the band edges", "method": {"name": "r²SCAN with spin–orbit coupling", "program": "dft", "known_error": "In our tests on 11 semiconductors with no atom heavier than tellurium, r²SCAN's split-off energies were typically 5% under the measured ones (in Carrier and Wei, arXiv:cond-mat/0403409), while its gaps are usually too narrow, and its spin splittings have had only one test against measurement (Sakano et al., arXiv:1205.3005)."}, "notes": ["The bands, and so the gap, were made self-consistent with spin–orbit coupling, with no atom moved.", "The crystal has an inversion, which with time reversal keeps every level twofold, so no band's spins are split.", "Coordinates of k are in the reciprocal axes of the conventional cell.", "The remaining notes are on the crystal's structure and ground state.", "In a crystal of molecules, the gap in r²SCAN+rVV10 was typically 35 to 45% narrower than by G₀W₀ in our tests."], "structure": {"cell": {"a": 7.621, "b": 9.403, "c": 9.839, "alpha": 88.3, "beta": 68.05, "gamma": 74.8}, "sites": [["Pd", "1a", 0, 0, 0], ["B", "2i", 0.322, 0.7385, 0.2109], ["C", "2i", 0.0295, 0.6836, 0.689], ["C", "2i", 0.0351, 0.8043, 0.7635], ["C", "2i", 0.0622, 0.4183, 0.2303], ["C", "2i", 0.1189, 0.9211, 0.6947], ["C", "2i", 0.132, 0.2744, 0.0102], ["C", "2i", 0.1466, 0.3953, 0.0783], ["C", "2i", 0.2035, 0.9582, 0.5537], ["C", "2i", 0.335, 0.1741, 0.458], ["C", "2i", 0.3415, 0.3131, 0.4972], ["C", "2i", 0.4125, 0.1184, 0.3121], ["C", "2i", 0.4254, 0.3979, 0.3864], ["C", "2i", 0.497, 0.2047, 0.203], ["C", "2i", 0.5029, 0.3445, 0.2396], ["N", "2i", 0.0412, 0.1772, 0.0874], ["N", "2i", 0.1168, 0.0286, 0.7854], ["N", "2i", 0.1939, 0.1281, 0.7113], ["N", "2i", 0.2472, 0.086, 0.5698], ["H", "2i", 0.0724, 0.5129, 0.2843], ["H", "2i", 0.0932, 0.673, 0.5699], ["H", "2i", 0.1945, 0.2542, 0.892], ["H", "2i", 0.2258, 0.4689, 0.0121], ["H", "2i", 0.2311, 0.9053, 0.4494], ["H", "2i", 0.2843, 0.3526, 0.6116], ["H", "2i", 0.408, 0.0103, 0.2815], ["H", "2i", 0.4289, 0.5076, 0.4136], ["H", "2i", 0.4361, 0.5874, 0.8461], ["H", "2i", 0.4434, 0.8371, 0.9113], ["F", "2i", 0.1616, 0.7384, 0.3436], ["F", "2i", 0.3224, 0.6466, 0.1028], ["F", "2i", 0.302, 0.8839, 0.1677], ["F", "2i", 0.4961, 0.6908, 0.2371]], "relaxed_in": "r²SCAN+rVV10", "starting_structure": "a measured one from the Crystallography Open Database"}, "values": {"r²SCAN_gap_without_the_coupling_eV": 2.87, "r²SCAN_gap_with_the_coupling_eV": 2.86, "valence_top_at": "zone-boundary point k = (0.5, 0.5, 0)", "conduction_bottom_at": "zone-boundary point k = (0, 0.5, 0)", "valence_spin_splitting_meV": 0, "valence_spin_splitting_coefficient_α_eV_Å": 0, "conduction_spin_splitting_meV": 0, "conduction_spin_splitting_coefficient_α_eV_Å": 0}, "ground_state": {"method": "r²SCAN+rVV10", "program": "dft", "energy_above_hull_meV_per_atom": 237, "magnetic_order": "none"}, "notes_on_the_results": {"notes": ["Without the coupling, neither edge is a threefold level that lies clear of the other bands, so no split-off energy is given."]}, "run_times": {"this_property": ["r²SCAN single point, 2 runs (65 atoms): 26 s (18 k-points) and 56 s (75 k-points) on 16 vCPUs (Intel Xeon).", "r²SCAN single point with band energies, 2 runs (65 atoms, 18 k-points): 45 s (bands at 59 k-points) and 58 s (bands at 78 k-points) on 16 vCPUs (Intel Xeon).", "r²SCAN+SOC single point with band energies (65 atoms, 18 k-points, with a search for the band edges over many further k-points): 80 s on 16 vCPUs (Intel Xeon).", "Together these used 71 vCPU-minutes."]}}